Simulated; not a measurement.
{"formula": "TiMn2AlC2", "space_group": "P6_3/mmc", "property": "optical response and colour of a metal", "method": {"name": "r²SCAN", "program": "dft", "known_error": "In our tests on 21 metals, its reflectance near 633 nm missed the measured one by 4 percentage points in the median, but by 19 to 28 in copper, TiN and AuAl₂, and in an earlier test by 38 in VN."}, "notes": ["The spectrum is that of independent particles, without local fields or spin–orbit coupling. The free electrons' damping isn't calculated, but taken as 0.1 eV. The transitions between bands are smeared by 0.1 eV, and their lifetimes, which would smooth peaks and dips, are left out.", "A reflectance is a flat surface's at normal incidence, and the colour is that of its mirror reflection in daylight. They and ε are means over polarisations. The film is free-standing and has that mean ε, and the sunlight is AM1.5G. The sphere is far smaller than the wavelength, and a value for a range is a mean over photon energy.", "These are the figures of the magnetic order that is given, and can change much with that order. The plasma energy and colour can be far off if the moments are false.", "The lowest plasmon is taken as the first energy at which ε₁ rises through zero with an ε₂ under 2, or under 5 if that zero is sharp. The strongest peak of energy loss can lie far higher. Over 8 eV ε₁ often grazes zero, so the plasmon can be many eV wide, and another zero could have counted. Its energy hasn't been tested against measurement.", "The remaining notes are on the crystal's structure and ground state.", "r²SCAN can give a metal moments that are too large, or that the real one lacks, and can choose the wrong order."], "structure": {"cell": {"a": 2.93, "c": 17.662}, "sites": [["Ti", "2a", 0, 0, 0], ["Mn", "4f", "1/3", "2/3", 0.1305], ["Al", "2b", 0, 0, 0.25], ["C", "4f", "1/3", "2/3", 0.5762]], "relaxed_in": "r²SCAN", "starting_structure": "a calculated one, made by putting other elements into a structure from the Materials Project or the Crystallography Open Database and relaxing it with the learned potential PET-OMat"}, "values": {"unscreened_plasma_energy_of_free_electrons_eV": 2.76, "least_unscreened_plasma_energy_over_polarisations_eV": 0.9, "polarisation_of_plasmon_and_onset": "across c", "lowest_plasmon_eV": 13.09, "interband_onset_eV": null, "reflectance_percent": {"450 nm": 48, "550 nm": 54, "633 nm": 53, "650 nm": 52}, "permittivity_at_633_nm": {"ε1": 9.0, "ε2": 23}, "interband_ε2": {"0.5 eV": 29, "0.75 eV": 23, "1 eV": 29, "1.25 eV": 24, "1.5 eV": 23, "2 eV": 23, "3 eV": 17, "5 eV": 13}, "colour_CIELAB": {"L*": 78, "a*": -3, "b*": 5, "C*": 6}, "sunlight_absorbed_by_an_opaque_piece_percent": 47, "daylight_through_a_10_nm_film_percent": 19, "width_of_hyperbolic_range_eV": 0.0, "absorption_of_a_small_sphere_in_water_um2_per_um3": {"400 to 700 nm": 11, "700 to 1350 nm": 4.0}, "mean_interband_ε2_from_800_to_2500_nm": 25}, "ground_state": {"method": "r²SCAN", "program": "dft", "energy_above_hull_meV_per_atom": 7, "magnetic_order": "antiferromagnetic"}, "notes_on_the_results": {"notes": ["The free electrons' plasma energy is 2.76 eV (3.3 across c and 0.9 along c). The plasmon is given for light polarised across c, where the crystal conducts best. That polarisation's ε₁ first rises through zero at 0.69 eV, but with an ε₂ of 24 that is too damped to count as a plasmon. The lowest zero that is sharp, or has little loss, is the plasmon at 13.09 eV.", "For light polarised across c, the ε₂ of the transitions between bands is already over 1 at 0.3 eV, the lowest energy that is looked at, so no onset is given. A clear window, in which it stays under 1 just above the plasmon, is looked for only where the plasmon lies under 5 eV.", "At 633 nm, depending on the polarisation, it reflects 55% across c and 48% along c, a contrast of 7 points.", "The absorption of a small sphere of it in water has no strong, clear peak between 0.5 and 5 eV, but rises to 42 μm² per μm³ by 5 eV. The sphere's plasmon needs ε₁ near −3.5 and a small ε₂.", "From 0.3 eV, the lowest energy that is looked at, to 0.68 eV, ε₁ is negative for one polarisation and positive for another, and that is the widest of several such stretches. But to count as hyperbolic it has to be larger in size than ε₂ in both, and no such range is 0.05 eV wide. Within that stretch it comes nearest at 0.40 eV, where ε is −75 + 69i across c and 29 + 33i along c."]}, "run_times": {"this_property": ["r²SCAN single point with independent-particle optics (12 atoms, 867 k-points, 128 bands, k·p interpolation between the k-points, spin-polarised): 62 s on 16 vCPUs (AMD EPYC)."]}}